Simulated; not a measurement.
{"series": "Core levels after adsorption of oxidants on bare RuAl(110)", "what_changes": "the oxidant", "about": "These values are gathered from the members' own records, and the series may have further members that aren't given here. A pair of members is compared in the methods that have both. The methods disagree on it if two put it in opposite orders, each by more than any stated margin, and it's otherwise too close to tell if one is within that margin. Signs are counted likewise. A percentage is null where the mean size is within the margin. Agreement between methods doesn't show that they're right.", "quantities": [{"quantity": "O 1s binding energy from the Fermi level, in eV", "methods_and_checks": ["Plane-wave PAW DFT in VASP 6.6.1, as the difference of total energies with and without a core hole, corrected on a surface for the hole's periodic images. Each functional takes the same structure, which r²SCAN+rVV10 in our DFT code relaxed, mostly from a learned potential's proposal. Each element's binding energies are tied to one measured line, so the functionals' agreement on their size shows little, and it's their changes between members that test them. The runs have a frozen core, and on our test molecules r²SCAN's 2p shifts of Al, Si, P and S were on average 6 to 7% larger than all-electron PySCF's, by up to 0.6 eV, and some metals' were off by as large a share or more. A small shift whose initial- and final-state parts nearly cancel can be off by a larger one. A member with unlike atoms of an element gives the sort that its note names. Unless the quantity names an element, that atom can be of another element from one member to the next, as the one that binds comes first. Outside metals each face has its own zero, its vacuum level, so a change of binding energy between faces includes that of their potentials, and spectra wouldn't show it as it stands. Members can differ in their site and coverage, and their own records have the known errors."], "members": [{"member": "H2O", "note": "1s of O in H2O, bonded to 2 H, and to Ru of the surface; its sort is unchecked against measurements", "r²SCAN": 533.57, "RPBE": 533.46, "PBEsol": 533.46}, {"member": "H2O2", "note": "1s of O in H2O2, bonded to H and O, and to Ru of the surface; its sort is unchecked against measurements", "r²SCAN": 533.2, "RPBE": 533.08, "PBEsol": 533.18}, {"member": "O2", "note": "1s of O in O2, bonded to O, and to Ru of the surface; its sort is unchecked against measurements", "r²SCAN": 530.84, "RPBE": 530.96, "PBEsol": 531.15}, {"member": "N2O", "note": "1s of O in N2O, bonded to N, and to Ru of the surface; its sort is unchecked against measurements", "r²SCAN": 530.21, "RPBE": 530.3, "PBEsol": 530.51}, {"member": "CO2", "note": "1s of O in CO2, bonded to C, and to Ru of the surface; its sort is unchecked against measurements", "r²SCAN": 530.71, "RPBE": 530.75, "PBEsol": 530.89}], "agreement": {"margin": 0.1, "all methods": {"on_each_member's_sign": {"agree": 5, "disagree": 0}, "on_each_pair's_order": {"agree": 10, "disagree": 0}}, "RPBE against r²SCAN": {"on_each_member's_sign": {"agree": 5, "disagree": 0}, "on_each_pair's_order": {"agree": 10, "disagree": 0}, "mean_difference": 0.004, "mean_absolute_difference_as_percent_of_the_mean_size": 0.0, "mean_absolute_difference_in_changes_between_members_as_percent_of_their_mean_size": 7.4}, "PBEsol against r²SCAN": {"on_each_member's_sign": {"agree": 5, "disagree": 0}, "on_each_pair's_order": {"agree": 10, "disagree": 0}, "mean_difference": 0.132, "mean_absolute_difference_as_percent_of_the_mean_size": 0.0, "mean_absolute_difference_in_changes_between_members_as_percent_of_their_mean_size": 12.6}}}, {"quantity": "shift of the named atom's line from the free molecule's, in eV", "methods_and_checks": ["Plane-wave PAW DFT in VASP 6.6.1, as the difference of total energies with and without a core hole, corrected on a surface for the hole's periodic images. Each functional takes the same structure, which r²SCAN+rVV10 in our DFT code relaxed, mostly from a learned potential's proposal. Each element's binding energies are tied to one measured line, so the functionals' agreement on their size shows little, and it's their changes between members that test them. The runs have a frozen core, and on our test molecules r²SCAN's 2p shifts of Al, Si, P and S were on average 6 to 7% larger than all-electron PySCF's, by up to 0.6 eV, and some metals' were off by as large a share or more. A small shift whose initial- and final-state parts nearly cancel can be off by a larger one. A member with unlike atoms of an element gives the sort that its note names. Unless the quantity names an element, that atom can be of another element from one member to the next, as the one that binds comes first. Outside metals each face has its own zero, its vacuum level, so a change of binding energy between faces includes that of their potentials, and spectra wouldn't show it as it stands. Members can differ in their site and coverage, and their own records have the known errors."], "members": [{"member": "H2O", "note": "1s of O in H2O, bonded to 2 H, and to Ru of the surface; counted from free H2O's O bonded to 2 H; its sort is unchecked against measurements", "r²SCAN": -1.58, "RPBE": -1.86, "PBEsol": -1.64}, {"member": "H2O2", "note": "1s of O in H2O2, bonded to H and O, and to Ru of the surface; counted from free H2O2's O bonded to H and O; its sort is unchecked against measurements", "r²SCAN": -2.93, "RPBE": -3.18, "PBEsol": -2.99}, {"member": "N2O", "note": "1s of O in N2O, bonded to N, and to Ru of the surface; counted from free N2O's O bonded to N; its sort is unchecked against measurements", "r²SCAN": -6.84, "RPBE": -6.76, "PBEsol": -6.51}, {"member": "CO2", "note": "1s of O in CO2, bonded to C, and to Ru of the surface; counted from free CO2's O bonded to C; its sort is unchecked against measurements", "r²SCAN": -5.98, "RPBE": -5.92, "PBEsol": -5.74}], "agreement": {"margin": 0.1, "all methods": {"on_each_member's_sign": {"agree": 4, "disagree": 0}, "on_each_pair's_order": {"agree": 6, "disagree": 0}}, "RPBE against r²SCAN": {"on_each_member's_sign": {"agree": 4, "disagree": 0}, "on_each_pair's_order": {"agree": 6, "disagree": 0}, "mean_difference": -0.0975, "mean_absolute_difference_as_percent_of_the_mean_size": 3.9, "mean_absolute_difference_in_changes_between_members_as_percent_of_their_mean_size": 7.4}, "PBEsol against r²SCAN": {"on_each_member's_sign": {"agree": 4, "disagree": 0}, "on_each_pair's_order": {"agree": 6, "disagree": 0}, "mean_difference": 0.113, "mean_absolute_difference_as_percent_of_the_mean_size": 4.0, "mean_absolute_difference_in_changes_between_members_as_percent_of_their_mean_size": 7.8}}}, {"quantity": "shift from the substrate's own line, of a surface atom that the species has changed, in eV", "methods_and_checks": ["Plane-wave PAW DFT in VASP 6.6.1, as the difference of total energies with and without a core hole, corrected on a surface for the hole's periodic images. Each functional takes the same structure, which r²SCAN+rVV10 in our DFT code relaxed, mostly from a learned potential's proposal. Each element's binding energies are tied to one measured line, so the functionals' agreement on their size shows little, and it's their changes between members that test them. The runs have a frozen core, and on our test molecules r²SCAN's 2p shifts of Al, Si, P and S were on average 6 to 7% larger than all-electron PySCF's, by up to 0.6 eV, and some metals' were off by as large a share or more. A small shift whose initial- and final-state parts nearly cancel can be off by a larger one. A member with unlike atoms of an element gives the sort that its note names. Unless the quantity names an element, that atom can be of another element from one member to the next, as the one that binds comes first. Outside metals each face has its own zero, its vacuum level, so a change of binding energy between faces includes that of their potentials, and spectra wouldn't show it as it stands. Members can differ in their site and coverage, and their own records have the known errors."], "members": [{"member": "H2O", "note": "3d5/2 of surface Ru bonded to 6 Al and 4 Ru, and to O of the species; its sort is unchecked against measurements", "r²SCAN": 0.11, "RPBE": 0.09, "PBEsol": 0.11}, {"member": "H2O2", "note": "3d5/2 of surface Ru bonded to 6 Al and 4 Ru, and to O of the species; its sort is unchecked against measurements", "r²SCAN": 0.17, "RPBE": 0.15, "PBEsol": 0.18}, {"member": "O2", "note": "3d5/2 of surface Ru bonded to 6 Al and 4 Ru, and to O of the species; its sort is unchecked against measurements", "r²SCAN": 0.62, "RPBE": 0.57, "PBEsol": 0.57}, {"member": "N2O", "note": "3d5/2 of surface Ru bonded to 6 Al and 4 Ru, and to N of the species; its sort is unchecked against measurements", "r²SCAN": 0.78, "RPBE": 0.72, "PBEsol": 0.72}, {"member": "CO2", "note": "3d5/2 of surface Ru bonded to 6 Al and 4 Ru, and to C and O of the species; its sort is unchecked against measurements", "r²SCAN": 0.45, "RPBE": 0.41, "PBEsol": 0.41}], "agreement": {"margin": 0.1, "all methods": {"on_each_member's_sign": {"agree": 4, "disagree": 0, "too_close_to_tell": 1}, "on_each_pair's_order": {"agree": 9, "disagree": 0, "too_close_to_tell": 1}}, "RPBE against r²SCAN": {"on_each_member's_sign": {"agree": 4, "disagree": 0, "too_close_to_tell": 1}, "on_each_pair's_order": {"agree": 9, "disagree": 0, "too_close_to_tell": 1}, "mean_difference": -0.038, "mean_absolute_difference_as_percent_of_the_mean_size": 8.9, "mean_absolute_difference_in_changes_between_members_as_percent_of_their_mean_size": 6.1}, "PBEsol against r²SCAN": {"on_each_member's_sign": {"agree": 5, "disagree": 0}, "on_each_pair's_order": {"agree": 9, "disagree": 0, "too_close_to_tell": 1}, "mean_difference": -0.028, "mean_absolute_difference_as_percent_of_the_mean_size": 7.5, "mean_absolute_difference_in_changes_between_members_as_percent_of_their_mean_size": 10.6}}}]}